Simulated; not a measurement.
{"formula": "Co5Ge3", "space_group": "C2/c", "property": "a calculation that gave no result", "of": {"calculation": "a search for hops in a learned potential", "settings": {"ion": "Co", "by": "interstitial"}}, "method": {"name": "a search for hops in a learned potential, for the crystal as relaxed in r²SCAN", "program": "UPET 0.3.1, and the DFT code"}, "notes": ["The remaining notes are on the crystal's structure and ground state.", "r²SCAN puts the magnetic metals Cr, Fe and Co too low in energy beside many of their compounds, so one that has been made can seem unstable, most of all where that element is among its competing phases.", "r²SCAN can give a metal moments that are too large, or that the real one lacks, and can choose the wrong order."], "structure": {"cell": {"a": 10.612, "b": 6.71, "c": 6.217, "beta": 118.66}, "sites": [["Co", "4c", 0.25, 0.25, 0], ["Co", "8f", 0.0759, 0.2453, 0.1553], ["Co", "8f", 0.1731, 0.4169, 0.5841], ["Ge", "4e", 0, 0.605, 0.25], ["Ge", "8f", 0.1506, 0.0684, 0.5568]], "relaxed_in": "r²SCAN", "starting_structure": "a calculated one from the Open Quantum Materials Database"}, "ground_state": {"method": "r²SCAN", "program": "dft", "energy_above_hull_meV_per_atom": 77, "magnetic_order": "antiferromagnetic"}, "notes_on_the_results": {"notes": ["No barrier is given for interstitial Co, since the search in the learned potential failed to reach the saddle of a hop that may decide the barrier. So DFT had no sound path to calculate. The search ran in the learned potential PET-OMat, in a supercell of 64 atoms that repeats every 9.1 Å, with the crystal's lattice held. The interstitial and its saddles were then relaxed again in a cell of 320 atoms (16.1 Å), whose energies are given. In PET-OMat the perfect supercell is slightly unstable: relaxed from small random shifts, its atoms end up to 0.31 Å from their sites, and its energy falls by 5.7 meV per atom, or 0.36 eV in all. The hops are those of the distorted supercell, with one of each kind standing for the rest. The interstitial is at (0.47, 0.41, 0.26), with 4 Ge at 2.25 to 2.32 Å and 8 Co at 2.54 to 2.91 Å. Energies are counted from the interstitial's lowest form. The lowest hops are one in which 2 atoms move together, by 2.86 and 2.35 Å, with its saddle at 1.25 eV; one in which 2 atoms move together, by 2.86 and 2.86 Å, at 1.25 eV; one in which 2 atoms move together, by 2.35 and 2.35 Å, at 1.33 eV; one in which 2 atoms move, but not in step, by 2.74 and 2.39 Å, at 2.26 eV (1.56 in the smaller cell); one in which 2 atoms move, but not in step, by 2.39 and 2.39 Å, at 2.26 eV (1.56 in the smaller cell). Of 20 candidate hops, 10 were followed to a saddle, and 4 of those proved to be several hops in a row. As the potential relaxes them, without DFT, the hops that it followed to a saddle cross the crystal along [101] at 1.25 eV, which is at best an upper limit. That figure doesn't count as a value. Halfway along, and roughly relaxed by the potential in the smaller cell, 2 hops whose saddles weren't reached lie at 0.12 eV and 1.06 eV. The search broke down there, so that is no result. Every barrier, place, length and energy here, but the perfect crystal's, comes from structures that the learned potential relaxed and DFT didn't. Fixed settings of the search for hops, unless a run says otherwise: BFGS relaxes the defect's forms to 0.015 eV/Å or for 150 steps, whichever comes first. Each hop is first relaxed halfway along, in up to 5 of the roomiest ways past the atoms in between. Only hops that may bear on a barrier, and a few more, get a band, by one of those ways. Another way gets one only if its middle lies below that band's top, so a lower way can be missed. A band starts with 5 to 9 images between its ends, and has springs of 1 eV/Å² and the improved tangent. FIRE moves it to 0.3 eV/Å or for 25 steps, and then, with its top image climbing and looser limits for the others, to 0.04 eV/Å or for 80 steps. A band that passes a resting place is split there. A top image that hasn't settled is then moved on its own, by BFGS. A hop is given up if its ends relax to other places, if over 0.12 eV/Å is left on its top image, or if an atom jumps over 2.2 Å between images. In a larger cell BFGS relaxes each form and saddle to 0.01 eV/Å or for 110 steps, with a saddle kept from moving along its unstable mode, or along its band if none is found. It counts as lost there if its fastest atom's distance to one of its 4 nearest neighbours changes by over 0.3 Å. Any band still running 120 minutes into the search is stopped, and so is any relaxation at 180 minutes. Fixed settings of the denser bands in PET-OMat: up to 12 hops that still have no saddle, and may decide the easiest path or the barrier that was asked for, get such bands from two starts, and keep the lower. Those have 7 to 35 images between their ends, whatever number the run has set, and springs of 5 eV/Å². FIRE moves them whole for up to 250 steps, and only then do their top images climb, by BFGS. They are given up 220 minutes into the search, and in this potential the search's other two limits on time are 180 minutes longer than usual. Within one search, any second potential only recalculates the energies, with no atom moved, and its figures aren't given here."]}, "run_times": {"this_calculation": ["The learned potential PET-OMat, relaxations and nudged elastic bands for an interstitial's hops, then single points of the smaller cell in MACE-MPA-0 (65 atoms, at least 10 paths, minima and saddles relaxed again with 321 atoms): 96 min on 16 vCPUs (Intel Xeon)."]}}